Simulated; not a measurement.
{"formula": "Ta4BP", "space_group": "P4/mcc", "property": "orbital make-up of the electronic states", "method": {"name": "r²SCAN, with Löwdin's projections of the states", "program": "our DFT code", "known_error": "In our tests on 61 crystals, our DFT code and VASP agreed within 0.05 eV on a centre and 1 point on a share nine times in ten, but another choice of orbitals often changes a share by 10 to 60% of itself, and typically moves a centre by 0.1 eV, or by 0.3 for an early metal's d and 0.7 for a metal's p."}, "notes": ["Our DFT code projects the states on free atoms' orbitals, made orthogonal by Löwdin's method, and our own script averages over energy, so counts and shares are approximate.", "A shell's centre is the mean energy of the middle 80% of its filled states, over all its element's atoms, and its marks are the means around their 10% and 90% points. Its count includes its share of the bonds, so a formally empty shell has one too.", "Energies are from the Fermi level, and states are counted down to −17 eV. A shell may have gaps between its marks, so its centre is a mean and needn't be a level. Weight in a distant band can pull a mark far out, and the centre too.", "Densities of states are of both spins, and are converged to about 5%, except beside narrow peaks and in dips. Those at the Fermi level are averaged over about 0.1 eV, so beside a steep edge they take in its tail.", "The rest of the states lies in shells that aren't named, such as most elements' outer s, or in no orbital, as between the atoms. Most metals' empty p shells aren't projected on, so their neighbours' counts and shares take in part of that weight.", "These states are calculated without spin–orbit coupling, which would split Ta 5d."], "values": {"filled_shells": {"Ta 5d": {"electrons_per_atom": 4.0, "centre_eV": -2.91, "lower_mark_eV": -6.7, "upper_mark_eV": -0.8}, "B 2p": {"electrons_per_atom": 2.6, "centre_eV": -3.89, "lower_mark_eV": -6.9, "upper_mark_eV": -1.9}, "P 3p": {"electrons_per_atom": 3.4, "centre_eV": -5.84, "lower_mark_eV": -9.0, "upper_mark_eV": -3.0}}, "states_at_the_fermi_level_per_eV_per_atom": 0.34, "mean_states_per_eV_per_atom_in_ranges_from_the_fermi_level": {"−1.5 to 0 eV": 0.41, "−0.3 to 0 eV": 0.31, "0 to 0.3 eV": 0.42, "0 to 1.5 eV": 0.5}, "shares_at_the_fermi_level_percent": {"Ta 5d": 83, "P 3p": 3, "B 2p": 3, "the rest": 10}, "states_at_the_fermi_level_per_eV_per_atom_of_its_element": {"Ta 5d": 0.42, "B 2p": 0.065, "P 3p": 0.068}}, "structure": {"cell": {"a": 5.856, "c": 5.063}, "sites": [["Ta", "8m", 0.1551, 0.321, 0], ["B", "2a", 0, 0, 0.25], ["P", "2c", 0.5, 0.5, 0.25]], "relaxed_in": "r²SCAN", "starting_structure": "a calculated one from the Alexandria database"}, "ground_state": {"method": "r²SCAN", "program": "our DFT code", "energy_above_hull_meV_per_atom": 90, "magnetic_order": "none"}, "notes_on_the_results": {"notes": ["Within 1.5 eV of the Fermi level the density of states, per eV and atom and averaged over about 0.1 eV, is highest (0.65) at −0.90 eV. Within 1.5 eV of the Fermi level it is lowest (0.31) at −0.20 eV."]}, "run_times": {"this_property": ["Our DFT code, r²SCAN single point with density of states (12 atoms, 252 k-points, 1,573-point k-mesh for the density of states): 17 s on 16 vCPUs (AMD EPYC)."]}}